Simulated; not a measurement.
{"formula": "C6H2CdN2O4", "space_group": "P2_1/c", "property": "orbital make-up of the electronic states", "method": {"name": "r²SCAN+rVV10, with Löwdin's projections of the states", "program": "our DFT code", "known_error": "In our tests on 61 crystals, our DFT code and VASP agreed within 0.05 eV on a centre and 1 point on a share nine times in ten, but another choice of orbitals often changes a share by 10 to 60% of itself, and typically moves a centre by 0.1 eV, or by 0.3 for an early metal's d and 0.7 for a metal's p."}, "notes": ["Our DFT code projects the states on free atoms' orbitals, made orthogonal by Löwdin's method, and our own script averages over energy, so counts and shares are approximate.", "A shell's centre is the mean energy of the middle 80% of its filled states, over all its element's atoms, and its marks are the means around their 10% and 90% points. Its count includes its share of the bonds, so a formally empty shell has one too.", "In our tests against measurement (in arXiv:1505.05245 and arXiv:2007.11150), r²SCAN put the d states of Zn and Cd 1.6 to 3.2 eV too high.", "Energies are from the valence-band top, and states are counted down to −12 eV, or −17 for Cd 4d. A shell may have gaps between its marks, so its centre is a mean and needn't be a level. Weight in a distant band can pull a mark far out, and the centre too.", "The shares of the highest filled and the lowest empty state are means over any states that are degenerate with them. Those within 0.3 eV can differ, since a flatter band nearby can outweigh that state.", "The rest of the states lies in shells that aren't named, such as most elements' outer s, or in no orbital, as between the atoms. Most metals' empty p shells aren't projected on, so their neighbours' counts and shares take in part of that weight.", "The remaining notes are on the crystal's structure and ground state.", "The gap in r²SCAN+rVV10 is typically 20 to 30% too narrow, by our tests."], "caution": "Some of these results are doubtful; see the notes after them.", "structure": {"cell": {"a": 10.407, "b": 5.446, "c": 11.738, "beta": 103.64}, "sites": [["Cd", "4e", 0.2316, 0.2416, 0.2639], ["C", "4e", 0.0225, 0.6919, 0.4364], ["C", "4e", 0.049, 0.5947, 0.8634], ["C", "4e", 0.1213, 0.5994, 0.5274], ["C", "4e", 0.3807, 0.7297, 0.2819], ["C", "4e", 0.4444, 0.6116, 0.3982], ["C", "4e", 0.4446, 0.2101, 0.0253], ["O", "4e", 0.0435, 0.0169, 0.7163], ["O", "4e", 0.1654, 0.5111, 0.8911], ["O", "4e", 0.3143, 0.5929, 0.204], ["O", "4e", 0.3991, 0.5438, 0.7728], ["N", "4e", 0.0978, 0.0916, 0.0899], ["N", "4e", 0.3905, 0.097, 0.9249], ["H", "4e", 0.2177, 0.6849, 0.5515], ["H", "4e", 0.3985, 0.1225, 0.5463]], "relaxed_in": "r²SCAN+rVV10", "starting_structure": "a measured one from the Crystallography Open Database"}, "values": {"filled_shells": {"Cd 4d": {"electrons_per_atom": 10.0, "centre_eV": -6.09, "lower_mark_eV": -7.1, "upper_mark_eV": -4.2}, "C 2p": {"electrons_per_atom": 2.3, "centre_eV": -5.58, "lower_mark_eV": -9.7, "upper_mark_eV": -1.3}, "O 2p": {"electrons_per_atom": 4.8, "centre_eV": -2.88, "lower_mark_eV": -7.0, "upper_mark_eV": -0.5}, "N 2p": {"electrons_per_atom": 3.4, "centre_eV": -4.48, "lower_mark_eV": -9.0, "upper_mark_eV": -1.2}, "H 1s": {"electrons_per_atom": 0.7, "centre_eV": -6.26, "lower_mark_eV": -10.5, "upper_mark_eV": -3.2}}, "shares_within_0.3_eV_of_the_valence_band_top_percent": {"O 2p": 64, "N 2p": 13, "C 2p": 11, "Cd 4d": 5, "H 1s": 1, "the rest": 6}, "shares_within_0.3_eV_of_the_conduction_band_bottom_percent": {"C 2p": 42, "N 2p": 42, "O 2p": 12, "the rest": 4}, "shares_of_the_highest_filled_state_percent": {"O 2p": 54, "N 2p": 17, "C 2p": 15, "Cd 4d": 6, "H 1s": 1, "the rest": 8}, "shares_of_the_lowest_empty_state_percent": {"C 2p": 44, "N 2p": 35, "O 2p": 17, "the rest": 4}}, "ground_state": {"method": "r²SCAN+rVV10", "program": "our DFT code", "energy_above_hull_meV_per_atom": 202, "magnetic_order": "none"}, "notes_on_the_results": {"notes": ["What a shell has below the lowest energy that is counted, as in the 2s bands of N, O and F, is left out, so its count can be short. That limit may run through a band here, so the marks and centres of H 1s may depend on it."]}, "run_times": {"this_property": ["Our DFT code, r²SCAN+rVV10 single point with density of states (60 atoms, 45 k-points, 300-point k-mesh for the density of states): 2.0 min on 16 vCPUs (AMD EPYC)."]}}